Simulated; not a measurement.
{"formula": "LaAl", "space_group": "Cmcm", "property": "Bader charges", "method": {"name": "r²SCAN, with Bader's analysis of the density", "program": "our DFT code", "known_error": "In our tests on over 100 crystals, our DFT code's and VASP's mean charges of an element differed by 0.01 e in the median, and by about 0.3 e at most, in perchlorates, where our DFT code's match a calculation with all the electrons."}, "notes": ["Sites are numbered by element in the order of the structure's list, and are given only where an element's atoms differ by 0.05 e or more.", "A Bader charge is not an oxidation state: in a salt it's usually smaller, and in an alloy it also counts how the atoms share the space.", "Our own script averages the atoms' charges, and gives any maximum of the density on a bond between two like atoms of a non-metal or metalloid to those atoms.", "Electrons between the atoms, as in an electride, count as an atom's unless the density has a maximum there."], "values": {"mean_charges_e": {"La": 0.97, "Al": -0.97}, "charges_of_unlike_sites_e": {"Al1": -0.85, "Al2": -1.09}, "mean_basin_volumes_Å3": {"La": 26.2, "Al": 27.0}}, "structure": {"cell": {"a": 9.473, "b": 7.794, "c": 5.757}, "sites": [["La", "8g", 0.1768, 0.3374, 0.25], ["Al", "4a", 0, 0, 0], ["Al", "4c", 0, 0.6991, 0.25]], "relaxed_in": "r²SCAN", "starting_structure": "a calculated one from the Materials Project"}, "ground_state": {"method": "r²SCAN", "program": "our DFT code", "energy_above_hull_meV_per_atom": 0, "magnetic_order": "none"}, "run_times": {"this_property": ["Our DFT code, r²SCAN single point with Bader charges (8 atoms, 420 k-points): 10 s on 4 vCPUs (AMD EPYC)."]}}